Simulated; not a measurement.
{"formula": "Mn2Pd3Au4", "space_group": "C2/m", "property": "Bader charges", "method": {"name": "r²SCAN, with Bader's analysis of the density", "program": "our DFT code", "known_error": "In our tests on over 100 crystals, our DFT code's and VASP's mean charges of an element differed by 0.01 e in the median, and by about 0.3 e at most, in perchlorates, where our DFT code's match a calculation with all the electrons."}, "notes": ["A Bader charge is not an oxidation state: in a salt it's usually smaller, and in an alloy it also counts how the atoms share the space.", "Our own script averages the atoms' charges, and gives any maximum of the density on a bond between two like atoms of a non-metal or metalloid to those atoms.", "Electrons between the atoms, as in an electride, count as an atom's unless the density has a maximum there.", "The values leave out spin–orbit coupling.", "The remaining notes are on the crystal's structure and ground state.", "r²SCAN can give a metal moments that are too large, or that the real one lacks, and can choose the wrong order."], "structure": {"cell": {"a": 8.999, "b": 4.005, "c": 8.471, "beta": 108.89}, "sites": [["Mn", "4i", 0.3301, 0, 0.7707], ["Pd", "2a", 0, 0, 0], ["Pd", "4i", 0.3315, 0, 0.4434], ["Au", "4i", 0.0027, 0, 0.333], ["Au", "4i", 0.334, 0, 0.1093]], "relaxed_in": "r²SCAN", "starting_structure": "a calculated one from the Alexandria database"}, "values": {"mean_charges_e": {"Mn": 1.05, "Pd": -0.2, "Au": -0.38}, "mean_basin_volumes_Å3": {"Mn": 11.0, "Pd": 16.2, "Au": 18.5}}, "ground_state": {"method": "r²SCAN", "program": "our DFT code", "energy_above_hull_meV_per_atom": 29, "magnetic_order": "antiferromagnetic"}, "repeats": [{"of": "Bader's analysis", "report": ["The program critic2 divided VASP's r²SCAN density of our DFT code's structure among the atoms by Bader's method.", "Bader charges, in e, as each element's mean: Mn +1.03, Pd −0.19 and Au −0.37."]}], "run_times": {"this_property": ["Our DFT code, r²SCAN single point with Bader charges (18 atoms, 400 k-points, spin-polarised): 49 s on 16 vCPUs (AMD EPYC)."]}}